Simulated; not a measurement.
{"formula": "BaIn(AsO4)2", "space_group": "C2/m", "property": "Bader charges", "method": {"name": "r²SCAN, with Bader's analysis of the density", "program": "our DFT code", "known_error": "In our tests on over 100 crystals, our DFT code's and VASP's mean charges of an element differed by 0.01 e in the median, and by about 0.3 e at most, in perchlorates, where our DFT code's match a calculation with all the electrons."}, "notes": ["Sites are numbered by element in the order of the structure's list, and are given only where an element's atoms differ by 0.05 e or more.", "A Bader charge is not an oxidation state: in a salt it's usually smaller, and in an alloy it also counts how the atoms share the space.", "Our own script averages the atoms' charges, and gives any maximum of the density on a bond between two like atoms of a non-metal or metalloid to those atoms.", "Electrons between the atoms, as in an electride, count as an atom's unless the density has a maximum there.", "The remaining notes are on the crystal's structure and ground state.", "r²SCAN can give a metal moments that are too large, or that the real one lacks, and can choose the wrong order."], "caution": "The crystal's structure or ground state is in some doubt; see the notes after the results.", "values": {"mean_charges_e": {"Ba": 1.71, "In": 2.09, "As": 2.82, "O": -1.18}, "charges_of_unlike_sites_e": {"O1": -1.03, "O2": -1.21, "O3": -1.24}, "mean_basin_volumes_Å3": {"Ba": 25.6, "In": 11.3, "As": 8.1, "O": 16.5}}, "structure": {"cell": {"a": 8.408, "b": 5.548, "c": 8.08, "beta": 94.29}, "sites": [["Ba", "2a", 0, 0, 0], ["In", "2c", 0, 0, 0.5], ["As", "4i", 0.3821, 0, 0.713], ["O", "4i", 0.2571, 0, 0.5347], ["O", "4i", 0.305, 0, 0.8971], ["O", "8j", 0.0055, 0.249, 0.2982]], "relaxed_in": "r²SCAN", "starting_structure": "a calculated one from the Alexandria database"}, "ground_state": {"method": "r²SCAN", "program": "our DFT code", "energy_above_hull_meV_per_atom": 117, "magnetic_order": "ferromagnetic", "kind_of_order_is_decided_in_this_method": false}, "notes_on_the_results": {"notes": ["The remaining notes are on the crystal's structure and ground state.", "The magnetic order is undecided, since the lowest states are too close to rank with confidence.", "The ground state's Fermi level lies about 0.5 eV below a gap of about 3.5 eV, with 1 hole between them for every 12 atoms. The crystal's carriers and moments are those of holes in its anions' p bands. A functional without exact exchange spreads such holes too far, and so can a hybrid on the same symmetric structure. A real crystal would probably trap them, on single anions or in bonds between two, and not be a magnetic metal."]}, "run_times": {"this_property": ["Our DFT code, r²SCAN single point with Bader charges (12 atoms, 480 k-points, spin-polarised): 47 s on 16 vCPUs (AMD EPYC)."]}}